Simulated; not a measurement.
{"formula": "Ca5Sb2P", "space_group": "Pnma", "property": "Mössbauer parameters", "of": {"nucleus": "121Sb"}, "method": {"name": "r²SCAN+rVV10", "program": "dft", "known_error": "In our tests its isomer shifts missed 16 measured ones by 0.5 mm/s on average, and its quadrupole couplings missed 83 measured ones of various elements, three of them Sb's, by 10% in the median."}, "notes": ["The parameters are for atoms at rest. Velocities are for the γ ray of 37.13 keV. The coupling is eQVzz, for the ground level's tabulated quadrupole moment Q of −543 mb (Stone, IAEA, INDC(NDS)-0833, 2021).", "The hyperfine field rests on the calculated magnetic order, leaves out its orbital and dipolar parts, and isn't given as a value. At Sb in Pd₂MnSb it was 15% too large (Phys. Rev. C 13, OSTI 7362589).", "The isomer shift is against InSb, from the density at the nucleus by a straight line that is fitted to the measured shifts of 16 sites. In our tests that line put InSb itself at +0.47 mm/s, and not at zero. How well it ranks similar crystals hasn't been tested.", "Spin–orbit coupling is left out, which can move the gradients at and beside Sb. In our tests it moved some heavy elements' by next to nothing, and Bi's in Bi₂Se₃ by over half.", "The gradients are those of the magnetic state, whose order, uneven filling of the orbitals or slight distortion can give a site a gradient or an asymmetry that the structure's symmetry forbids.", "Where the asymmetry is near 1, the signs and Vzz's axis say little.", "The remaining notes are on the crystal's structure and ground state.", "r²SCAN+rVV10 can choose the wrong magnetic order, or give one to a crystal that really has none."], "caution": "The crystal's structure or ground state is in some doubt; see the notes after the results.", "structure": {"cell": {"a": 12.286, "b": 9.208, "c": 8.056}, "sites": [["Ca", "4c", 0.0026, 0.25, 0.0455], ["Ca", "4c", 0.2136, 0.25, 0.3364], ["Ca", "4c", 0.2962, 0.25, 0.8655], ["Ca", "8d", 0.0706, 0.0377, 0.6855], ["Sb", "8d", 0.1712, 0.5116, 0.0698], ["P", "4c", 0.4853, 0.25, 0.074]], "relaxed_in": "r²SCAN+rVV10", "starting_structure": "a guess, made by putting other elements into another crystal's structure, and relaxing or resizing it with learned potentials"}, "values": {"sites": {"Sb": {"isomer_shift_mm_per_s": 1.6, "quadrupole_coupling_mm_per_s": -1.59, "Vzz_1e21_V_per_m2": 3.62, "asymmetry": 0.91, "Vzz_axis": "at 85° to its shortest bond (to Ca)", "contact_hyperfine_field_T": null}}}, "ground_state": {"method": "r²SCAN+rVV10", "program": "dft", "energy_above_hull_meV_per_atom": 0, "magnetic_order": "ferromagnetic", "kind_of_order_is_decided_in_this_method": false}, "notes_on_the_results": {"notes": ["At Sb the calculation gives a contact hyperfine field of +4.2 T, counted as positive along the crystal's net spin moment.", "By Löwdin's projections, Sb's valence shell holds 1.56 s and 4.26 p electrons, of which the p orbital along the axis of Vzz holds 1.41 electrons, and the two across it 1.42 each on average. These counts move charge from anions to cations, so they compare only between sites with like neighbours, and to about 0.03 electron. In our tests an imbalance of under 0.2 electron followed the gradient poorly. In a few test crystals an s electron was worth about −19 mm/s of shift, and a p electron +1.", "The remaining notes are on the crystal's structure and ground state.", "The magnetic order is undecided, since a rougher run with opposed spins, which are slight within the atomic spheres, ended near or below parallel spins and wasn't followed up.", "Where a spin is spread over several atoms, as here, the gap in r²SCAN+rVV10 was typically about half of HSE06's in our tests."]}, "run_times": {"this_property": ["r²SCAN+rVV10 single point with electric field gradients (32 atoms, 54 k-points, spin-polarised): 2.4 min on 16 vCPUs (Intel Xeon).", "r²SCAN+rVV10 single point (32 atoms, 54 k-points, spin-polarised): 2.3 min on 16 vCPUs (Intel Xeon).", "Together these used 76 vCPU-minutes."]}}